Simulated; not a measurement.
{"formula": "Sc5HfAu6", "space_group": "Immm", "property": "relaxed structure and formation energy", "method": {"name": "r²SCAN", "program": "our DFT code", "known_error": "On alloys and other crystals with few anions or none in our tests, it missed measured formation enthalpies by 0.05 eV per atom and volumes by 1.5% on average. Its competing phases and elements may have used any of our builds. Put on one zero, their energies agreed within 0.13 meV per atom in nine of ten, but about one magnetic run in fifty ended in another state."}, "notes": ["A learned potential took the relaxation's first steps, and DFT finished it. No distortion of lower symmetry was looked for, except any that an order of spins or orbitals brings, so the crystal may be unstable against one.", "The values with spin–orbit coupling rest on a further run, with no atom moved. All the others leave it out. In our tests on six compounds, our DFT code and VASP differed by 0.01 eV per atom on average in the coupling's effect on the formation energy.", "The hull is built from a list of measured and predicted phases of these elements, in the same method. Most of those were relaxed by a learned potential and then loosely by DFT, which in a few left the potential's cell as it was.", "In our tests the cohesive energies of 22 transition metals missed by 0.4 eV per atom on average, and a compound carries its elements' errors in proportion.", "The states at the Fermi level are averaged over about 0.1 eV.", "A label such as Sc1 counts that element's sites, in the structure's order.", "The formation energy is relative to hcp Sc (ferromagnetic in r²SCAN, unlike the real metal; the moments lower that metal by about 40 meV per Sc atom), hcp Hf and fcc Au.", "Our list of phases has no other structure of this formula, so none was compared."], "values": {"formation_energy_eV_per_atom": -0.785, "energy_above_hull_meV_per_atom": 29, "cohesive_energy_eV_per_atom": 4.7, "band_gap_eV": 0.0, "states_at_fermi_level_per_eV_per_atom": 0.62, "unenhanced_sommerfeld_coefficient_mJ_per_K2_per_mol_of_atoms": 1.45, "density_g_per_cm3": 11.27, "volume_Å3_per_atom": 19.46, "magnetic_order": "none", "formation_energy_with_spin_orbit_eV_per_atom": -0.819, "band_gap_with_spin_orbit_eV": 0.0, "states_at_fermi_level_with_spin_orbit_per_eV_per_atom": 0.61, "dimensions_of_bonding": 3, "is_polar": false, "nearest_neighbours_Å": {"Hf–Au": 2.85, "Sc–Au": 2.88}, "neighbours": {"Sc1": "8 Au (4 at 2.98 and 4 at 3.03 Å), 4 Sc at 3.31 Å and 2 Hf at 3.43 Å", "Sc2": "8 Au (4 at 2.88, 2 at 2.92 and 2 at 2.94 Å), 4 Sc (2 at 3.35 and 2 at 3.43 Å) and 2 Hf at 3.45 Å", "Sc3": "8 Au (4 at 2.95 and 4 at 3.01 Å) and 6 Sc (2 at 3.31, 2 at 3.35 and 2 at 3.43 Å)", "Hf": "8 Au (4 at 2.85 and 4 at 2.86 Å) and 6 Sc (2 at 3.43 and 4 at 3.45 Å)", "Au1": "2 Hf at 2.86 Å, 6 Sc (2 at 2.94, 2 at 2.95 and 2 at 3.03 Å) and 5 Au (1 at 3.13 and 4 at 3.36 Å)", "Au2": "1 Hf at 2.85 Å, 7 Sc at 2.88 to 3.01 Å and 5 Au (1 at 3.21, 2 at 3.36 and 2 at 3.40 Å)"}, "lowest_mixture_of_other_formulas": [{"formula": "ScAu", "space_group": "Cmcm", "share_of_atoms": 0.833, "formation_energy_eV_per_atom": -0.86, "structure_is_by_analogy": true}, {"formula": "HfAu", "space_group": "P4/nmm", "share_of_atoms": 0.167, "formation_energy_eV_per_atom": -0.584, "structure_is_from": "the Materials Project"}], "energy_above_that_mixture_meV_per_atom": 29}, "structure": {"cell": {"a": 4.782, "b": 6.852, "c": 14.255}, "sites": [["Sc", "2a", 0, 0, 0], ["Sc", "4i", 0, 0, 0.3256], ["Sc", "4j", 0.5, 0, 0.1609], ["Hf", "2d", 0.5, 0, 0.5], ["Au", "4h", 0, 0.2282, 0.5], ["Au", "8l", 0, 0.2659, 0.1654]], "relaxed_in": "r²SCAN", "before_relaxation": {"source": "a calculated one from the Alexandria database", "space_group": "Immm", "cell": {"a": 4.815, "b": 6.86, "c": 14.384}, "sites": [["Sc", "2a", 0, 0, 0], ["Sc", "4i", 0, 0, 0.328], ["Sc", "4j", 0.5, 0, 0.1631], ["Hf", "2d", 0.5, 0, 0.5], ["Au", "4h", 0, 0.2337, 0.5], ["Au", "8l", 0, 0.259, 0.1648]]}}, "notes_on_the_results": {"notes": ["The ScAu in the mixture lies 5 meV per atom below a measured form, which is in space group Pm-3m (COD 1510291).", "No lower state came from starting with parallel or opposed spins."]}, "run_times": {"relaxation_and_ground_state": ["The learned potential PET-MAD, first guess at the structure, which DFT may not use (12 atoms): 22 s on 4 vCPUs (AMD EPYC).", "Our DFT code, r²SCAN single point, 10 runs (12 atoms): from 14 s (135 k-points, light settings) to 41 s (135 k-points, spin-polarised, light settings) on 4 vCPUs, summing to 4.0 min.", "Our DFT code, r²SCAN single point, 2 runs: 14 s (12 atoms, 432 k-points) and 21 s (24 atoms, 72 k-points, spin-polarised, light settings) on 16 vCPUs (AMD EPYC).", "Our DFT code, r²SCAN relaxation, 2 runs (12 atoms): 16 s (160 k-points, 6 steps) and 35 s (432 k-points, 5 steps) on 16 vCPUs.", "Our DFT code, r²SCAN single point with band energies (12 atoms, 192 k-points, bands at 175 k-points): 14 s on 16 vCPUs (AMD EPYC).", "Our DFT code, r²SCAN single point with density of states (12 atoms, 72 k-points, 576-point k-mesh for the density of states): 12 s on 16 vCPUs (AMD EPYC).", "Our DFT code, r²SCAN+SOC single point with density of states (12 atoms, 72 k-points, 576-point k-mesh for the density of states): 30 s on 16 vCPUs (AMD EPYC).", "Together these used 55 vCPU-minutes."]}}